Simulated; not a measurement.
{"formula": "KMgFe2Cl8", "space_group": "C2/m", "property": "band gap", "method": {"name": "HSE06, without phonons or spin–orbit coupling", "program": "The DFT code, with its own PAW data", "known_error": "In our tests on 44 magnetic insulators of 3d metals, HSE06 missed the measured gap, mostly an edge of absorption, by 0.7 eV on average, and was usually too wide."}, "notes": ["HSE06 can hold up moments and open a false gap in a compound that is really a metal, as many with one d electron or a mixed valence are.", "The remaining notes are on the crystal's structure and ground state.", "r²SCAN+U+rVV10 can choose the wrong magnetic order, or give one to a crystal that really has none."], "caution": "The crystal's structure or ground state is in some doubt; see the notes after the results.", "values": {"band_gap_eV": 0.36, "gap_type": null, "least_direct_gap_eV": null, "sizes_of_the_largest_moments_within_atomic_spheres_μB": {"Fe": 4.07, "Cl": 0.2}}, "structure": {"cell": {"a": 9.974, "b": 7.11, "c": 8.897, "beta": 96.87}, "sites": [["K", "2a", 0, 0, 0], ["Mg", "2c", 0, 0, 0.5], ["Fe", "4i", 0.3853, 0, 0.7164], ["Cl", "4i", 0.2469, 0, 0.496], ["Cl", "4i", 0.3125, 0, 0.9416], ["Cl", "8j", 0.0241, 0.243, 0.7071]], "relaxed_in": "r²SCAN+U+rVV10 (U = 2.5 eV on Fe)", "starting_structure": "a calculated one from the Alexandria database"}, "ground_state": {"method": "r²SCAN+U+rVV10", "program": "dft", "energy_above_hull_meV_per_atom": 88, "band_gap_eV": 0.0, "magnetic_order": "ferromagnetic", "kind_of_order_is_decided_in_this_method": false}, "notes_on_the_results": {"notes": ["By itself the majority spin has a gap of 5.27 eV, and the minority spin one of 0.36.", "The band edges were sought over the whole zone, but the least direct gap wasn't.", "HSE06's state is the lowest that the DFT code found in a search among other orbitals, spin states and valences, in the ground state's cell and magnetic order.", "It lies 2.7 meV per atom below the state that HSE06 reaches without a search, which has no gap.", "Atoms of Fe whose moments are alike in size in r²SCAN+U+rVV10, at about 3.72 μB, have from 3.54 to 4.07 μB in it.", "Its electrons have less symmetry than the structure, which wasn't relaxed in that state.", "A distortion would probably widen the gap.", "The search can miss a lower state, and doesn't try orders of the charges or orbitals that need a larger cell.", "The gap is from a k-mesh of 48 points, and changes by under 1% on one of 144.", "The remaining notes are on the crystal's structure and ground state.", "The magnetic order is undecided, since the lowest states are too close to rank with confidence.", "The ground state's Fermi level lies about 0.1 eV above a gap of about 1.2 eV, with 1 electron between them for every 12 atoms, and less than 0.1 eV below a gap of about 1.6 eV, with 1 hole between them for every 12 atoms.", "The crystal comes out as a metal with its U, which suits insulators: a U favours moments, and an order of charges or orbitals that would open a gap can be missed."]}, "run_times": {"this_property": ["HSE06 single point (12 atoms, 48 k-points, spin-polarised): 85 s on 16 vCPUs (Intel Xeon).", "HSE06 search for a lower state of the electrons (12 atoms, 48 k-points, spin-polarised): 25 min on 16 vCPUs (Intel Xeon).", "HSE06 single point with a search for the band edges (12 atoms, 48 k-points, spin-polarised): 71 s on 16 vCPUs (Intel Xeon).", "HSE06 single point with a search for the band edges, on a denser k-mesh (12 atoms, 144 k-points, spin-polarised): 3.9 min on 16 vCPUs (Intel Xeon).", "Together these used 8.4 vCPU-hours."]}}